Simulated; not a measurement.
{"formula": "GdMoO4Cl", "space_group": "C2/m", "property": "band gap", "method": {"name": "HSE06, without phonons or spin–orbit coupling", "program": "dft", "known_error": "In our tests on 25 oxides of early transition metals to which it gave 2 to 4 eV, HSE06 missed the measured gap, mostly an edge of absorption, by 0.4 eV on average, and was usually too wide."}, "notes": ["HSE06's band edges were sought on its k-mesh, at points where the ground state's bands lie at or near their edges, and where its own levels pointed to a narrower gap. So a place that symmetry doesn't fix is usually taken from those bands, and is only rough.", "HSE06 with spin–orbit coupling isn't set up here for magnets.", "Coordinates of k are in the reciprocal axes of the conventional cell.", "The remaining notes are on the crystal's structure and ground state.", "r²SCAN can choose the wrong magnetic order, or give one to a crystal that really has none."], "caution": "The crystal's structure or ground state is in some doubt; see the notes after the results.", "structure": {"cell": {"a": 10.321, "b": 7.327, "c": 6.891, "beta": 107.05}, "sites": [["Gd", "4i", 0.2225, 0, 0.113], ["Mo", "4i", 0.3627, 0, 0.7324], ["O", "4i", 0.2951, 0, 0.4693], ["O", "4i", 0.4602, 0, 0.203], ["O", "8j", 0.1978, 0.3124, 0.1526], ["Cl", "4i", 0.0105, 0, 0.7632]], "relaxed_in": "r²SCAN", "starting_structure": "a calculated one from the Materials Project"}, "values": {"band_gap_eV": 3.92, "gap_type": "indirect", "valence_top_at": "zone-boundary point k = (0.5, 0.5, 0)", "conduction_bottom_at": "zone-boundary point k = (0, 0, 0.5)", "least_direct_gap_eV": 4.27, "least_direct_gap_at": "near k = (0.05, 0, 0.1)", "band_gap_with_spin_orbit_eV": null}, "ground_state": {"method": "r²SCAN", "program": "dft", "energy_above_hull_meV_per_atom": 0, "band_gap_eV": 3.07, "magnetic_order": "antiferromagnetic", "kind_of_order_is_decided_in_this_method": false}, "notes_on_the_results": {"notes": ["The remaining notes are on the crystal's structure and ground state.", "The magnetic order is undecided, since the lowest states are too close to rank with confidence.", "The gap depends on the order: in r²SCAN and on the same k-points, another state, with a net moment of 7.0 μB per formula unit, has a gap that is 0.07 eV narrower."]}, "run_times": {"this_property": ["HSE06 single point with band energies (14 atoms, 3×3×3 k-mesh, bands at 8 k-points, spin-polarised): 72 s on 16 vCPUs (AMD EPYC)."]}}